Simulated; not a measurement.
{"formula": "C7H10CuF6NS2", "space_group": "C2/c", "property": "relaxed structure and formation energy", "method": {"name": "r²SCAN+rVV10", "program": "dft", "known_error": "On molecular and organic crystals with hydrogen in our tests, none with a Hubbard U, it put 14 formation energies 0.1 eV per atom below their measured enthalpies, and made volumes 5% too small, on average. Its competing phases and elements may have used any of our builds. Put on one zero, their energies agreed within 0.13 meV per atom in nine of ten, but about one magnetic run in fifty ended in another state."}, "notes": ["The hull is built from a list of measured and predicted phases of these elements, in the same method. Most of those were relaxed by a learned potential and then loosely by DFT, which in a few left the potential's cell as it was.", "In our tests the cohesive energies of 22 transition metals missed by 0.4 eV per atom on average, and a compound carries its elements' errors in proportion.", "The formation energy leaves out zero-point energy, which matters with so much hydrogen.", "The cohesive energy is relative to free atoms, and not to free molecules.", "An organic compound can lie far above the hull and still keep, since its bonds change only over high barriers.", "The groups are judged by their atoms' distances, and leave out bonds to metals.", "A label such as H1 counts that element's sites, in the structure's order.", "Our list of phases has no other structure of this formula, so none was compared.", "r²SCAN+rVV10 puts Cu's and Ag's filled d levels too high, so such a compound's gap is typically 0.6 to 1.1 eV too narrow, and can close."], "structure": {"cell": {"a": 14.485, "b": 10.441, "c": 8.312, "beta": 113.96}, "sites": [["N", "4e", 0, 0.1896, 0.25], ["H", "8f", 0.043, 0.0345, 0.1436], ["H", "8f", 0.1132, 0.175, 0.1569], ["H", "8f", 0.1275, 0.0097, 0.4725], ["H", "8f", 0.1987, 0.1503, 0.4852], ["H", "8f", 0.2158, 0.0122, 0.377], ["Cu", "4e", 0, 0.5734, 0.25], ["C", "4e", 0, 0.315, 0.25], ["C", "8f", 0.0801, 0.1156, 0.2276], ["C", "8f", 0.0927, 0.2963, 0.7389], ["C", "8f", 0.16, 0.0697, 0.4017], ["S", "8f", 0.0887, 0.4097, 0.2184], ["F", "8f", 0.0484, 0.1926, 0.638], ["F", "8f", 0.1482, 0.2509, 0.902], ["F", "8f", 0.1602, 0.3388, 0.6759]], "relaxed_in": "r²SCAN+rVV10", "before_relaxation": {"source": "a measured one from the Crystallography Open Database", "space_group": "C2/c", "cell": {"a": 14.911, "b": 10.589, "c": 8.765, "beta": 114.21}, "sites": [["N", "4e", 0, 0.1909, 0.25], ["H", "8f", 0.0506, 0.0442, 0.1665], ["H", "8f", 0.1083, 0.1681, 0.1754], ["H", "8f", 0.1308, 0.019, 0.4476], ["H", "8f", 0.1797, 0.1469, 0.4674], ["H", "8f", 0.2092, 0.04, 0.383], ["Cu", "4e", 0, 0.5678, 0.25], ["C", "4e", 0, 0.3138, 0.25], ["C", "8f", 0.0787, 0.1175, 0.2314], ["C", "8f", 0.093, 0.31, 0.7462], ["C", "8f", 0.1568, 0.0772, 0.3978], ["S", "8f", 0.0881, 0.4075, 0.2274], ["F", "8f", 0.0551, 0.2068, 0.646], ["F", "8f", 0.143, 0.26, 0.89], ["F", "8f", 0.1596, 0.3458, 0.6941]]}}, "values": {"formation_energy_eV_per_atom": -0.586, "energy_above_hull_meV_per_atom": 305, "cohesive_energy_eV_per_atom": 4.21, "band_gap_eV": 2.41, "gap_is_direct": false, "least_direct_gap_eV": 2.42, "density_g_per_cm3": 2.02, "volume_Å3_per_atom": 10.64, "magnetic_order": "none", "covalent_groups_of_non_metals_per_formula_unit": {"C5H10NS2": 1, "CF3": 2}, "dimensions_of_bonding": 0, "is_polar": false, "nearest_neighbours_Å": {"H–C": 1.09, "N–C": 1.31, "C–F": 1.35, "C–S": 1.72, "Cu–C": 1.94}, "neighbours": {"N": "3 C (1 at 1.31 and 2 at 1.47 Å)", "H1, H2, H3, H4 and H5": "1 C at 1.09 Å", "Cu": "2 C at 1.94 Å (91° apart) and 2 S at 2.22 Å [CuC₂S₂ square, angles 79 to 95°]", "C1": "1 N at 1.31 Å and 2 S at 1.72 Å", "C2": "2 H at 1.09 Å (108° apart), 1 N at 1.47 Å and 1 C at 1.52 Å (N–C–C 112°)", "C3": "3 F (1 at 1.35 and 2 at 1.36 Å) and 1 Cu at 1.94 Å", "C4": "3 H at 1.09 Å and 1 C at 1.52 Å", "S": "1 C at 1.72 Å and 1 Cu at 2.22 Å (C–S–Cu 85°)", "F1, F2 and F3": "1 C at 1.35 to 1.36 Å"}, "lowest_mixture_of_other_formulas": [{"formula": "NH4(HF)3F", "space_group": "R3c", "share_of_atoms": 0.444, "formation_energy_eV_per_atom": -1.365, "structure_is_from": "the Materials Project"}, {"formula": "C", "share_of_atoms": 0.25}, {"formula": "HF", "space_group": "Cmc2_1", "share_of_atoms": 0.148, "formation_energy_eV_per_atom": -1.678, "structure_is_from": "our own calculations"}, {"formula": "CuS2", "space_group": "Pnnm", "share_of_atoms": 0.111, "formation_energy_eV_per_atom": -0.214, "structure_is_from": "the Materials Project"}, {"formula": "CH4", "space_group": "I-43m", "share_of_atoms": 0.046, "formation_energy_eV_per_atom": -0.258, "structure_is_from": "the Materials Project"}], "energy_above_that_mixture_meV_per_atom": 305}, "measured": ["Measured at an unlisted temperature: a = 14.911 Å, b = 10.589 Å, c = 8.765 Å and β = 114.21° (Marsh, Acta Crystallographica B, 1997; COD 2101756). The relaxed volume is 9.0% smaller. In the measured cell, the relaxed fractional coordinates put every atom but H within 0.18 Å of its measured place, and every H within 0.33 Å. A measured place of H is often rough, above all where it was found with X-rays, which hardly see H and put it too near the atom that it is bonded to. One C atom's 3 nearest F in the measured crystal lie at a mean of 1.32 Å, and in the relaxed one the same atoms lie at a mean of 1.36 Å. Either the calculation or the measurement may be at fault, since published coordinates are often much less sure than the cell."], "notes_on_the_results": {"notes": ["DFT reaches this structure both by itself and after a learned potential has taken the relaxation's first steps. No distortion of lower symmetry was looked for, except any that an order of spins or orbitals brings, so the crystal may be unstable against one.", "Its volume ends 9% smaller than in the measured structure from which it began. The calculation leaves out thermal and zero-point expansion.", "The strongest bonds, judged by their lengths, form separate CuC₇NH₁₀S₂F₆ groups, and the shortest contact between those is H–H at 2.27 Å. Between atoms other than H it is F–F at 2.73 Å.", "The formation energy is relative to N₂ molecules, H₂ molecules, fcc Cu, graphite, orthorhombic S₈ and F₂ molecules.", "No moments survive from a start with parallel spins.", "The band gap is indirect, from a point near k = (0.26, 0.06, 0.19) to the zone-boundary point k = (1, 0, 0). The least direct gap lies at the zone-boundary point k = (1, 0, 0). Here k is in the reciprocal axes of the conventional cell."]}, "run_times": {"relaxation_and_ground_state": ["The learned potential PET-MAD, first guess at the structure, which DFT may not use (54 atoms): 20 s on 4 vCPUs (Intel Xeon).", "r²SCAN+rVV10 single point, 2 runs (54 atoms, 18 k-points, spin-polarised): 19 to 24 s each on 16 vCPUs (Intel Xeon).", "r²SCAN+rVV10 relaxation, 4 runs (54 atoms): from 12 s (75 k-points, 2 steps) to 32 s (18 k-points, 13 steps) on 16 vCPUs, summing to 85 s.", "r²SCAN+rVV10 single point with band energies, 3 runs (54 atoms, 24 k-points): from 10 s (bands at 42 k-points) to 38 s (bands at 70 k-points) on 16 vCPUs, summing to 58 s.", "Together these used 51 vCPU-minutes."]}}